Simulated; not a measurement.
{"formula": "EuPO4", "space_group": "P2_1/c", "property": "the elastic constants, and the bulk, shear and Young's moduli", "method": {"name": "small strains, starting from the crystal as relaxed in RPBE", "program": "our DFT code", "run_in": "RPBE", "as_run": ["Our DFT code strained the relaxed crystal, in RPBE."], "by_quantity": ["bulk modulus: RPBE, Hill's mean"], "in_general": "The cell is strained slightly along each independent direction, its atoms are relaxed, and the elastic constants are read from the stresses, in the ground state's own method and magnetic order. The moduli are Hill's means for a dense polycrystal at 0 K. They say how a perfect crystal gives at first, and nothing of when it yields or breaks. Our DFT code, VASP or ABINIT gives the forces and stresses, and our own scripts fit the constants to them. Outside our DFT code they also relax the atoms, and they correct VASP's stress for its cutoff.", "caveats": ["The ground state's runs didn't search the filling of the open d or f shell, so a state of lower energy, perhaps with a gap, may have been missed."]}, "notes": ["Our DFT code strained the relaxed crystal, in RPBE."], "caution": "Some of these results are doubtful; see the notes after them.", "structure": {"cell": {"a": 6.504, "b": 7.113, "c": 8.268, "beta": 125.39}, "sites": [["Eu", "4e", 0.1927, 0.1572, 0.2894], ["P", "4e", 0.3051, 0.6604, 0.196], ["O", "4e", 0.1185, 0.6696, 0.6185], ["O", "4e", 0.1844, 0.5049, 0.2492], ["O", "4e", 0.3402, 0.5987, 0.0321], ["O", "4e", 0.4197, 0.2088, 0.1274]], "relaxed_in": "RPBE", "starting_structure": "a measured one from the Crystallography Open Database"}, "values": {"bulk_modulus_in_GPa": 73, "shear_modulus_in_GPa": 37, "Young's_modulus_in_GPa": 94}, "notes_on_the_results": {"notes": ["Elastic constants in GPa (atoms relaxed under strains of about 2%, x along a and y in the plane of a and b): C₁₁ = 166, C₁₂ = 48.6, C₁₃ = 57.4, C₂₂ = 128, C₂₃ = 51.3, C₃₃ = 83.8, C₄₄ = 37.9, C₅₅ = 42.4, C₆₆ = 39.5, C₁₅ = 1.5, C₂₅ = −10.3, C₃₅ = −9.7, C₄₆ = −5.6.", "A polycrystal, by Hill's mean: bulk modulus 73.3 GPa, shear modulus 36.8 GPa, Young's modulus 94.5 GPa, Poisson's ratio 0.29.", "A strain moves atoms by up to 0.06 Å, so a constant may depend on the strain's size."]}, "run_times": {"this_calculation": ["Our DFT code, RPBE relaxation in a fixed cell for the elastic constants, 9 runs (24 atoms, 392 k-points, spin-polarised): from 2.2 min (5 steps) to 24 min (7 steps) on 16 vCPUs, summing to 82 min.", "Our DFT code, RPBE single point for the elastic constants (24 atoms, 392 k-points, spin-polarised): 1.9 min on 16 vCPUs (Intel Xeon).", "Together these used 22 vCPU-hours."]}}